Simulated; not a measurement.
{"formula": "Pt5SiAs", "space_group": "P4/mmm", "property": "electric field gradients and quadrupole couplings", "method": {"name": "r²SCAN", "program": "dft", "known_error": "In our tests on 74 crystals, 83 quadrupole couplings of various elements lay typically 10% from the measured ones, and within 25% four times in five, though small ones can be far off."}, "notes": ["The gradients are for atoms at rest. Vzz is the tensor's principal value of largest size. A coupling is the size of eQVzz/h, for the isotope's tabulated quadrupole moment Q (Stone, IAEA, INDC(NDS)-0833, 2021). A site's number counts its element's sites in the structure's order.", "Spin–orbit coupling is left out, which can move the gradients at and beside Pt. In our tests it moved some heavy elements' by next to nothing, and Bi's in Bi₂Se₃ by over half."], "caution": "Some of these results are doubtful; see the notes after them.", "values": {"sites": {"Pt1": {"Vzz_1e21_V_per_m2": null}, "Pt2": {"Vzz_1e21_V_per_m2": null}, "Si": {"Vzz_1e21_V_per_m2": 0.29, "asymmetry": 0.0}, "As": {"Vzz_1e21_V_per_m2": 6.35, "asymmetry": 0.0, "Vzz_axis": "along c", "isotope": "75As", "quadrupole_coupling_size_MHz": 47.7, "highest_NQR_line_MHz": 23.9}}}, "structure": {"cell": {"a": 3.901, "c": 7.185}, "sites": [["Pt", "1a", 0, 0, 0], ["Pt", "4i", 0, 0.5, 0.2962], ["Si", "1b", 0, 0, 0.5], ["As", "1c", 0.5, 0.5, 0]], "relaxed_in": "r²SCAN", "starting_structure": "a calculated one from the Alexandria database"}, "ground_state": {"method": "r²SCAN", "program": "dft", "energy_above_hull_meV_per_atom": 166, "magnetic_order": "none"}, "notes_on_the_results": {"notes": ["In 10²¹ V/m², Vzz comes out as −13.2 (asymmetry 0.00) at Pt1 and −9.43 (asymmetry 0.31) at Pt2. That isn't given as a value, since it's what is left of large parts that cancel, on which our codes have disagreed.", "By Löwdin's projections, As's p orbital along the axis of Vzz holds 1.05 electrons, and the two across it 1.09 each on average. These counts move charge from anions to cations, so they compare only between sites with like neighbours, and to about 0.03 electron. In our tests an imbalance of under 0.2 electron followed the gradient poorly.", "At Si, a coarser mesh of k-points may change the gradient by up to a quarter, or by 0.04 × 10²¹ V/m² where it is small."]}, "run_times": {"this_property": ["r²SCAN single point with electric field gradients (7 atoms, 3,584 k-points): 9 s on 16 vCPUs (AMD EPYC).", "r²SCAN single point with electric field gradients (7 atoms, 1,690 k-points): 28 s on 4 vCPUs (Intel Xeon).", "r²SCAN single point (7 atoms, 810 k-points): 25 s on 4 vCPUs (Intel Xeon).", "Together these used 5.9 vCPU-minutes."]}}